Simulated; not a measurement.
{"formula": "YbAu", "space_group": "Pm-3m", "property": "plasma frequency and Fermi velocity", "method": {"name": "r²SCAN", "program": "The DFT code and BoltzTraP2 26.3.1", "known_error": "In our tests on 28 metals, its plasma frequencies missed the measured ones by 13% in the median and were mostly too high, most of all in the magnets Fe and FeSn, at 1.7 and 2.6 times the measured."}, "notes": ["BoltzTraP2 interpolated the bands from 168 irreducible k-points. The sums over the Fermi surface are at 300 K, without spin–orbit coupling. The plasma frequency is Drude's, unscreened. All electrons are taken to have one mean free path λ, which isn't calculated. Correlations that make electrons heavier are left out.", "The remaining notes are on the crystal's structure and ground state.", "A real form can lie above another if it is made at high pressure or temperature. DFT can also misrank two forms, as r²SCAN puts rutile above anatase, and hcp Co above bcc.", "r²SCAN binds trivalent Yb too weakly, by about 0.6 eV for each Yb atom beyond its usual error, and divalent YbCl₂ by 0.4, in our tests against measurement. It also puts Yb's filled 4f levels too high, which narrows the gap of a compound of divalent Yb or closes it."], "caution": "The crystal's structure or ground state is in some doubt; see the notes after the results.", "values": {"plasma_frequency_eV": 5.53, "rms_fermi_velocity_1e5_m_per_s": 5.38, "resistivity_times_mean_free_path_1e-16_ohm_m2": 9.11}, "structure": {"cell": {"a": 3.562}, "sites": [["Yb", "1a", 0, 0, 0], ["Au", "1b", 0.5, 0.5, 0.5]], "relaxed_in": "r²SCAN", "starting_structure": "a measured one from the Crystallography Open Database"}, "ground_state": {"method": "r²SCAN", "program": "dft", "energy_above_hull_meV_per_atom": 22, "magnetic_order": "none"}, "notes_on_the_results": {"notes": ["On their own k-mesh, these sums have 0.92 states per eV and atom at the Fermi level.", "The remaining notes are on the crystal's structure and ground state.", "The crystal lies 22 meV per atom above another structure of this formula, one from the Materials Project in space group Pnma.", "Spin–orbit coupling takes the ground state's density of states at the Fermi level from 0.98 to 1.90 per eV per atom. So large a change may come from a sharp peak, and is then unreliable."]}, "run_times": {"this_property": ["r²SCAN single point with band energies, 3 runs (2 atoms, 11×11×11 k-mesh): from 4 s (bands at 70 k-points) to 7 s (bands at 320 k-points) on 4 vCPUs (AMD EPYC), summing to 16 s.", "BoltzTraP2, band interpolation and Boltzmann transport, 2 runs (2 atoms, 9 bands): 38 s (168 irreducible k-points) and 39 s (70 irreducible k-points) on 4 vCPUs (AMD EPYC).", "Together these used 6.2 vCPU-minutes."]}}